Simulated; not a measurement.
{"formula": "Ba2MnWO6", "space_group": "Fm-3m", "property": "electronic permittivity and Born charges", "method": {"name": "HSE06 perturbation theory, with the ions held, on the structure from r²SCAN+U (U = 1.7 eV on Mn and 3 eV on W), in its magnetic order and averaged over that order's domains", "program": "dft", "known_error": "In our tests of HSE06 on 15 magnetic insulators, beside four in which it gave no value or didn't finish, the electronic permittivity was typically 6% from the measured one, and no crystal's mean error was much over 10%, except in two compounds of Eu, whose values were 20 and 51% too high."}, "notes": ["The indices and the reflectance, at normal incidence, hold well below the gap and above the vibrations, and the polarisability is by Clausius and Mossotti's relation.", "Tensors have x along a and y in the plane of a and b, and a Born tensor is that of the atom at its site's listed position, with a row for each direction of the field.", "The structure's stability wasn't tested in HSE06.", "The values leave out spin–orbit coupling.", "The remaining notes are on the crystal's structure and ground state.", "In our tests on oxides of divalent Mn or Ni, the gap in r²SCAN with a U was mostly too narrow, by up to 1.8 eV.", "r²SCAN+U can choose the wrong magnetic order, or give one to a crystal that really has none."], "structure": {"cell": {"a": 8.222}, "sites": [["Ba", "8c", 0.25, 0.25, 0.25], ["Mn", "4a", 0, 0, 0], ["W", "4b", 0.5, 0.5, 0.5], ["O", "24e", 0.2656, 0, 0]], "relaxed_in": "r²SCAN+U (U = 1.7 eV on Mn and 3 eV on W)", "starting_structure": "a calculated one from the Materials Project"}, "values": {"electronic_permittivity": 4.36, "refractive_index": 2.09, "principal_refractive_indices": [2.088, 2.088, 2.088], "birefringence": 0.0, "reflectance_below_the_gap": 0.124, "electronic_polarisability_Å3_per_formula_unit": 17.5, "electronic_permittivity_tensor": [[4.36, 0, 0], [0, 4.36, 0], [0, 0, 4.36]], "born_charges_e": [{"site": "Ba", "mean": 2.8}, {"site": "Mn", "mean": 3.09}, {"site": "W", "mean": 7.28}, {"site": "O", "mean": -2.66, "tensor": [[-4.26, 0, 0], [0, -1.86, 0], [0, 0, -1.86]]}]}, "ground_state": {"method": "r²SCAN+U", "program": "dft", "energy_above_hull_meV_per_atom": 0, "magnetic_order": "antiferromagnetic"}, "run_times": {"this_property": ["HSE06 single point (20 atoms, 25 k-points, spin-polarised): 69 s on 16 vCPUs (AMD EPYC).", "HSE06 DFPT permittivity and Born charges with their ground state (20 atoms, 25 k-points, spin-polarised): 8.2 min on 16 vCPUs (AMD EPYC).", "Together these used 2.5 vCPU-hours."]}}